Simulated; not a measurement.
{"formula": "Zn3Mn2O7", "space_group": "Cmc2_1", "property": "band gap and magnetic moments under pressure", "method": {"name": "r²SCAN+U (U = 1.7 eV on Mn), from cells of slightly less and more volume with the shape and atoms relaxed, at 0 K", "program": "dft", "known_error": "In our tests of r²SCAN on nine mostly stiff crystals without moments, the gap's dE/d ln V was on average 1.0 eV from the measured one and its dE/dP 7 meV per GPa, though a soft crystal's error per GPa can be many times that, and those tests say nothing of a magnet's slopes."}, "notes": ["The remaining notes are on the crystal's structure and ground state.", "In our tests on oxides, the gap in r²SCAN with a U missed measured ones by 0.5 eV on average, and was about as often too wide as too narrow.", "r²SCAN+U can choose the wrong magnetic order, or give one to a crystal that really has none."], "values": {"gap_slope_with_pressure_meV_per_GPa": 21.5, "gap_slope_with_log_volume_eV": -4.39, "least_direct_gap_slope_with_log_volume_eV": -3.08, "log_moment_slope_with_log_volume": 0.67, "hydrostatic_bulk_modulus_GPa": 204}, "structure": {"cell": {"a": 17.787, "b": 5.039, "c": 5.121}, "sites": [["Zn", "4a", 0, 0.2462, 0], ["Zn", "8b", 0.1976, 0.2408, 0.1025], ["Mn", "8b", 0.1024, 0.2495, 0.545], ["O", "4a", 0, 0.3704, 0.6108], ["O", "8b", 0.0764, 0.0675, 0.2305], ["O", "8b", 0.132, 0.4373, 0.8502], ["O", "8b", 0.202, 0.1371, 0.4875]], "relaxed_in": "r²SCAN+U (U = 1.7 eV on Mn)", "starting_structure": "a calculated one from the Materials Project"}, "ground_state": {"method": "r²SCAN+U", "program": "dft", "energy_above_hull_meV_per_atom": 80, "band_gap_eV": 0.94, "magnetic_order": "ferromagnetic"}, "notes_on_the_results": {"notes": ["With 2% less and more volume (steps of 0.02 in ln V), and the shape and atoms relaxed, in the same magnetic order, the pressure changes by +4.28 and −3.90 GPa, which is a bulk modulus of 204 GPa. Each 1% of volume changes a by 0.35%, b by 0.39% and c by 0.27%.", "The r²SCAN+U gap changes by +86 meV when squeezed and by −90 meV when stretched, so dE/d ln V is −4.39 eV and dE/dP is 21.5 meV per GPa.", "The least direct gap changes by +61 meV when squeezed and by −62 meV when stretched, so its dE/d ln V is −3.08 eV and its dE/dP is 15.1 meV per GPa.", "The integral of the spin density's size, which is 0.57 μB per atom, changes by −1.26% when squeezed and by +1.40% when stretched, so d ln m/d ln V is 0.67. The net moment doesn't change."]}, "run_times": {"this_property": ["r²SCAN+U relaxation in a fixed cell, 6 runs (24 atoms, 192 k-points, spin-polarised): from 35 s (2 steps) to 66 s (5 steps) on 16 vCPUs (AMD EPYC), summing to 5.1 min.", "r²SCAN+U single point with band energies, 3 runs (24 atoms, 192 k-points, spin-polarised): from 26 s (bands at 35 k-points) to 30 s (bands at 49 k-points) on 16 vCPUs (AMD EPYC), summing to 85 s.", "Together these used 1.7 vCPU-hours."]}}